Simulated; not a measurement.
{"formula": "Mg3CdTe4", "space_group": "P-4m2", "property": "dielectric response", "method": {"name": "r²SCAN perturbation theory for the field, and r²SCAN+rVV10 finite displacements for the vibrations, at 0 K", "program": "dft", "known_error": "In our tests against measurements, in r²SCAN, electronic permittivities of main-group and closed-shell compounds were typically 4% too high (65 crystals), and static ones under 20 were 4% off (85, mostly measured at room temperature)."}, "notes": ["The indices and the reflectance, at normal incidence, hold well below the gap and above the vibrations, and the polarisability is by Clausius and Mossotti's relation. A single permittivity is a mean over directions, and the single index and the reflectance follow from the mean electronic permittivity. The principal indices are listed lowest first, and the birefringence is their spread.", "Tensors have x along a and y in the plane of a and b, and a Born tensor is that of the atom at its site's listed position, with a row for each direction of the field. An element's sites are numbered in the structure's order.", "The listed frequencies are harmonic, at Γ and transverse, with each degenerate set given once. Stability away from Γ wasn't calculated.", "The static permittivity is for a cell that keeps its shape, so it leaves out any part from a piezoelectric strain.", "The values leave out spin–orbit coupling.", "The remaining notes are on the crystal's structure and ground state.", "The gap in r²SCAN+rVV10 is typically 20 to 30% too narrow, by our tests.", "With spin–orbit coupling a gap in r²SCAN+rVV10 is usually too narrow, so it needn't be nearer the real one than the gap without."], "values": {"static_permittivity": 7.88, "electronic_permittivity": 5.48, "ionic_permittivity": 2.4, "refractive_index": 2.34, "principal_refractive_indices": [2.33, 2.345, 2.345], "birefringence": 0.015, "reflectance_below_the_gap": 0.161, "electronic_polarisability_Å3_per_formula_unit": 38.5, "static_permittivity_tensor": [[7.92, 0, 0], [0, 7.92, 0], [0, 0, 7.8]], "electronic_permittivity_tensor": [[5.5, 0, 0], [0, 5.5, 0], [0, 0, 5.43]], "born_charges_e": [{"site": "Mg1", "mean": 1.96, "tensor": [[1.91, 0, 0], [0, 1.91, 0], [0, 0, 2.06]]}, {"site": "Mg2", "mean": 1.9, "tensor": [[1.82, 0, 0], [0, 1.92, 0], [0, 0, 1.97]]}, {"site": "Cd", "mean": 2.09, "tensor": [[2.21, 0, 0], [0, 2.21, 0], [0, 0, 1.85]]}, {"site": "Te1", "mean": -1.98, "tensor": [[-1.94, 0, 0], [0, -1.94, 0], [0, 0, -2.05]]}, {"site": "Te2", "mean": -1.95, "tensor": [[-1.88, 0, 0], [0, -2.1, 0], [0, 0, -1.88]]}], "infrared_active_frequencies_cm-1": [36, 45, 53, 77, 141, 150, 234, 238, 245, 252, 285], "permittivity_that_each_adds": [0.08, 0.0, 0.01, 0.02, 0.42, 0.24, 0.0, 0.36, 0.74, 0.54, 0.0], "other_optical_frequencies_cm-1": [88, 125, 286], "highest_polar_longitudinal_frequency_cm-1": 288}, "structure": {"cell": {"a": 4.57, "c": 12.902}, "sites": [["Mg", "1a", 0, 0, 0], ["Mg", "2f", 0.5, 0.5, 0.2482], ["Cd", "1d", 0, 0, 0.5], ["Te", "2g", 0, 0.5, 0.1242], ["Te", "2g", 0, 0.5, 0.6286]], "relaxed_in": "r²SCAN+rVV10", "starting_structure": "a calculated one, made by putting other elements into a structure from the Materials Project or the Crystallography Open Database and relaxing it with the learned potential PET-OMat"}, "ground_state": {"method": "r²SCAN+rVV10", "program": "dft", "energy_above_hull_meV_per_atom": 2, "magnetic_order": "none"}, "notes_on_the_results": {"notes": ["Of the 2.40 that the ions add to the mean permittivity, 0.74 comes from the vibration at 245 cm⁻¹ (kinetic energy 84% Mg and 16% Te), 0.54 from that at 252 cm⁻¹ (87% Mg and 12% Te) and 0.42 from that at 141 cm⁻¹ (56% Te and 44% Cd). The polar vibrations' mean frequency, weighted by what each adds and taken over inverse squares, is 193 cm⁻¹. That leaves out those under 77 cm⁻¹, which together add only 0.10.", "The lowest optical vibration's kinetic energy is 57% Te and 37% Cd, and the highest one's 91% Mg."]}, "run_times": {"this_property": ["r²SCAN+rVV10 finite-difference Γ-point phonons with their ground state (8 atoms, 72 k-points): 1.9 min on 16 vCPUs (AMD EPYC).", "r²SCAN DFPT permittivity and Born charges with their ground state (8 atoms, 72 k-points, 576-point k-mesh for the field's response in a reduced basis): 5.3 min on 16 vCPUs (AMD EPYC).", "Together these used 1.9 vCPU-hours."]}}